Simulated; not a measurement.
{"formula": "Ba4IrAu", "space_group": "I4/mcm", "property": "electric field gradients and quadrupole couplings", "method": {"name": "r²SCAN", "program": "dft", "known_error": "These runs use's own PAW data, which differ from the ground state's."}, "notes": ["The gradients are for atoms at rest. Vzz is the tensor's principal value of largest size. A coupling is the size of eQVzz/h, for the isotope's tabulated quadrupole moment Q (Stone, IAEA, INDC(NDS)-0833, 2021).", "Spin–orbit coupling is left out, which can move the gradients at and beside Ir and Au. In our tests it moved some heavy elements' by next to nothing, and Bi's in Bi₂Se₃ by over half."], "caution": "Some of these results are doubtful; see the notes after them.", "values": {"sites": {"Ba": {"Vzz_1e21_V_per_m2": -1.36, "asymmetry": 0.89, "isotope": "137Ba", "quadrupole_coupling_size_MHz": 7.76, "highest_NQR_line_MHz": 4.36}, "Ir": {"Vzz_1e21_V_per_m2": -14.8, "asymmetry": 0.73, "isotope": "191Ir", "quadrupole_coupling_size_MHz": 291, "highest_NQR_line_MHz": 158}, "Au": {"Vzz_1e21_V_per_m2": -0.92, "asymmetry": 0.0, "Vzz_axis": "along c", "isotope": "197Au", "quadrupole_coupling_size_MHz": 12.1, "highest_NQR_line_MHz": 6.06}}}, "structure": {"cell": {"a": 7.72, "c": 15.591}, "sites": [["Ba", "16l", 0.2247, 0.7247, 0.1184], ["Ir", "4d", 0, 0.5, 0], ["Au", "4a", 0, 0, 0.25]], "relaxed_in": "r²SCAN", "starting_structure": "a calculated one from the Alexandria database"}, "ground_state": {"method": "r²SCAN", "program": "dft", "energy_above_hull_meV_per_atom": null, "magnetic_order": "none"}, "notes_on_the_results": {"notes": ["At Au, a coarser mesh of k-points changes the gradient by 6%.", "By Löwdin's projections in the DFT code, Au's d orbitals hold 9.70 electrons, and dxy + dx²−y² − (dxz + dyz)/2 − dz² is +0.01, with z along the axis of Vzz. These counts move charge from anions to cations, so they compare only between sites with like neighbours, and to about 0.03 electron. A positive imbalance makes Vzz more positive, but uneven p orbitals, which aren't counted, often outweigh it.", "The gradient at Au is less sure than the known error says. Those of linear gold(I) were 11 to 38% too small, and those of square-planar gold(III) up to 1.9 mm/s off, most of all where the measured one is near zero.", "The gradient at Ir is less sure than the known error says.", "At Ba and Ir, a coarser mesh of k-points may change the gradient by up to a quarter, or by 0.04 × 10²¹ V/m² where it is small.", "Where the asymmetry is near 1, Vzz's sign and axis say little.", "The remaining notes are on the crystal's structure and ground state.", "We don't give the energy above the hull, which is in doubt."]}, "run_times": {"this_property": ["r²SCAN single point with electric field gradients (12 atoms, 392 k-points): 28 s on 4 vCPUs (Intel Xeon).", "r²SCAN single point with electric field gradients on a coarser k-mesh as a check (12 atoms, 200 k-points): 23 s on 4 vCPUs (Intel Xeon).", "r²SCAN single point (12 atoms, 200 k-points): 58 s on 4 vCPUs (Intel Xeon).", "Together these used 7.3 vCPU-minutes."]}}